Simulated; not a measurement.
{"formula": "Ce2Ir3Be", "space_group": "R-3m", "property": "Mössbauer parameters", "of": {"nucleus": "193Ir"}, "method": {"name": "r²SCAN", "program": "dft", "known_error": "These runs use the DFT code's usual PAW data, as the ground state did."}, "notes": ["The hyperfine field rests on the calculated magnetic order, leaves out its orbital and dipolar parts, which can be as large, and isn't given as a value. It has hardly been tested at this nucleus, and may be several times off.", "Spin–orbit coupling is left out, which can move the gradients at and beside Ce and Ir. In our tests it moved some heavy elements' by next to nothing, and Bi's in Bi₂Se₃ by over half.", "The gradients are those of the magnetic state, whose order, uneven filling of the orbitals or slight distortion can give a site a gradient or an asymmetry that the structure's symmetry forbids.", "The remaining notes are on the crystal's structure and ground state.", "r²SCAN leaves the 4f electron of trivalent Ce at the Fermi level, which can make an insulator a metal. A partly filled 4f shell has several states in r²SCAN, and a calculation can end in one that is up to 0.1 eV per atom above the lowest."], "caution": "The crystal's structure or ground state is in some doubt; see the notes after the results.", "structure": {"cell": {"a": 5.568, "c": 11.42}, "sites": [["Ce", "6c", 0, 0, 0.3737], ["Ir", "9d", 0.5, 0, 0.5], ["Be", "3a", 0, 0, 0]], "relaxed_in": "r²SCAN", "starting_structure": "a calculated one from the Alexandria database"}, "values": {"sites": {"Ir": {"isomer_shift_mm_per_s": 1.12, "quadrupole_splitting_mm_per_s": 6.65, "Vzz_1e21_V_per_m2": 41.9, "asymmetry": 0.43, "Vzz_axis": "at 57° to its shortest bond (to Be)", "contact_hyperfine_field_T": null}}}, "ground_state": {"method": "r²SCAN", "program": "dft", "energy_above_hull_meV_per_atom": 5, "magnetic_order": "ferromagnetic"}, "notes_on_the_results": {"notes": ["The parameters are for atoms at rest. Velocities are for the γ ray of 73 keV. The splitting has the sign of eQVzz, for the ground level's tabulated quadrupole moment Q of +751 mb (Stone, IAEA, INDC(NDS)-0833, 2021).", "At Ir the calculation gives a contact hyperfine field of −6.8 T, counted as positive along the crystal's net spin moment.", "By Löwdin's projections in the DFT code, Ir's d orbitals hold 7.92 electrons, and dxy + dx²−y² − (dxz + dyz)/2 − dz² is −0.11, with z along the axis of Vzz. These counts move charge from anions to cations, so they compare only between sites with like neighbours, and to about 0.03 electron. A positive imbalance makes Vzz more positive, but uneven p orbitals, which aren't counted, often outweigh it.", "The isomer shift is against Ir metal, from the density at the nucleus by a straight line that is fitted to the measured shifts of 7 sites. So few sites make the known error itself unsure, and five of them are complex ions, which we calculated in salts of our own choice.", "The remaining notes are on the crystal's structure and ground state.", "DFT often gives a metal weak moments that the real one lacks, so this one's may not be real."]}, "run_times": {"this_property": ["r²SCAN single point with electric field gradients (6 atoms, 17×17×17 k-mesh, spin-polarised): 54 s on 16 vCPUs (Intel Xeon).", "r²SCAN single point with electric field gradients on a coarser k-mesh as a check (6 atoms, 13×13×13 k-mesh, spin-polarised): 1.8 min on 4 vCPUs (Intel Xeon).", "r²SCAN single point (6 atoms, 10×10×10 k-mesh, spin-polarised): 3.9 min on 4 vCPUs (Intel Xeon).", "Together these used 37 vCPU-minutes."]}}